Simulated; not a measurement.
{"material": "amorphous SiO₂/largely crystalline HfO₂ with an oxide layer of 75% Ag and 25% B", "family": "dipole layers between amorphous silica and largely crystalline hafnia", "design": {"dopant": "B", "codopant": "Ag", "share": 75}, "added_cations_1e14_per_cm2": {"Ag": 5.44, "B": 1.81}, "method": "Learned potentials made this structure. NEP89 quenched the two films, and PET-MAD relaxed them, and then, with every mass set to 25 u, melted the middle of the stack at 5000 K, held it at 3200 K for 4.5 ps, cooled it to 1400 K in 9 ps and then to 100 K, and relaxed it. r²SCAN at 500 eV (PAW, Γ point, dipole correction) then relaxed it for up to 12 steps, towards 0.12 eV/Å. Atoms tagged 0 stayed where the potentials put them, and those tagged 2 moved as one body. The undoped stacks' and crystalline oxides' values were calculated beforehand in the DFT code, with the same PAW files. A threshold shift is the vacuum step of a blank, which is the same stack with a layer of HfO₂, less this stack's.", "check_against_measurements": "This method missed its check: for six elements, differences between mean shifts were 0.32 V off, where 0.25 was allowed and predicting no change gives 0.44. That supports a large change's direction, and not its size. The other quantities are unchecked. No measured shift was compared for Ag. No measured shift was compared for B.", "limits": "There is no silicon channel, gate metal or fixed charge, and the layer was put at the interface by hand. The potentials have no explicit long-range electrostatics. PET-MAD's energies favour large dipoles more than r²SCAN's do, so it probably exaggerates differences between layers. The slab's free faces can set its gap. The melt's height is fixed by an assumed volume for each oxide, which the added thickness mostly repeats.", "note": "This is one small glass. Its step scatters from glass to glass by 0.6 to 1.2 V, depending on the layer, so only the mean of many is a prediction. A state's shares are as the DFT code divides it among the atoms, and another division would give other shares.", "zero_of_the_shifts": "The blank only adds HfO₂ to HfO₂, which should shift nothing, yet its vacuum step lies 0.26 ± 0.05 V from that of the stack with no layer, for an unknown cause. So the zero of these shifts is unsure by about that much, and those from the blank were mostly more negative than the measured ones.", "threshold_shift_of_all_cells_V": {"mean": -0.777, "standard_error": 0.094, "cells": 124, "mean_from_the_stack_with_no_layer": -0.51}, "r2SCAN": {"vacuum_step_hafnia_less_silica_eV": -0.78, "slab_gap_eV": 2.909, "highest_filled_state_shares": {"O": 0.44, "Si": 0.0, "Hf": 0.02, "Ag": 0.52, "B": 0.01}, "lowest_empty_state_shares": {"O": 0.39, "Si": 0.01, "Hf": 0.05, "Ag": 0.52, "B": 0.03}, "threshold_shift_V": -0.713, "largest_force_left_eV_per_angstrom": 1.221, "dopants": {"Ag": {"effective_coordination_number": 2.33, "oxygen_bond_angstrom": 2.165, "share_of_its_oxygens_on_Si": 0.07, "share_of_its_oxygens_on_Hf": 0.86}, "B": {"effective_coordination_number": 2.84, "oxygen_bond_angstrom": 1.374, "share_of_its_oxygens_on_Si": 0.0, "share_of_its_oxygens_on_Hf": 0.83}}, "Si_O_Si_bridges": 47, "oxygens_on_one_Si": 2, "O_O_bonds": 0}, "HSE06_on_that_structure": {"vacuum_step_hafnia_less_silica_eV": -0.83, "slab_gap_eV": 3.957}, "structure_from_the_learned_potentials": {"cell_angstrom": [10.5, 10.5, 29.0], "elements": "O Si Si O O Si Si O O Si O O Si O O O O O Si O O O O O O O O O Si O O Si O O O Si Si O O O Si O O O Si O O Si O O Si Si Si O Si O O O O Si O O Si Si Si O Si Si O O O O Hf Hf O Hf Hf O O O Hf Hf O O O O O O O O O O Hf O O O Hf Hf Hf O O O O O O Hf O Hf O O O O O O O O O Hf Hf Hf O O O Hf O O O Hf O O Hf Hf Hf O O Hf O O Hf O O Hf O Hf O Ag B O O Ag O Ag Ag B O O Ag Ag", "tags": "10001011111010010011000010101010111011110000100001011100011010100010011012111211221212221212222112122111222112121122222121111112121121222211112211111111111111", "positions_angstrom": [[10.23, 0.05, 10.199], [2.773, 7.508, 6.291], [5.548, 6.995, 7.095], [3.584, 1.217, 8.036], [2.444, 2.389, 9.96], [3.217, 6.475, 8.802], [10.338, 5.105, 10.806], [2.747, 2.98, 12.439], [3.77, 0.097, 10.448], [4.285, 10.278, 11.96], [8.267, 2.533, 9.411], [2.497, 7.604, 7.891], [2.091, 1.638, 13.117], [8.548, 8.969, 6.133], [0.393, 4.509, 6.87], [0.088, 9.055, 12.41], [6.854, 7.806, 7.607], [10.115, 5.268, 9.233], [3.722, 1.45, 9.593], [4.227, 8.691, 12.068], [9.142, 8.653, 8.704], [6.147, 5.694, 6.334], [2.276, 0.732, 5.904], [8.913, 0.657, 7.67], [1.353, 4.607, 11.025], [10.33, 0.14, 5.526], [0.721, 1.124, 12.363], [8.212, 4.478, 7.577], [10.176, 0.014, 11.838], [4.796, 1.503, 5.754], [9.216, 4.084, 11.367], [2.027, 4.667, 6.824], [3.198, 6.894, 10.345], [8.62, 0.145, 12.337], [5.105, 2.214, 10.009], [0.05, 9.358, 9.124], [5.338, 3.812, 9.781], [3.265, 0.495, 12.999], [5.859, 0.15, 12.227], [1.998, 7.342, 12.447], [6.69, 4.342, 7.034], [7.545, 0.778, 5.41], [4.416, 7.71, 6.139], [2.776, 3.269, 6.414], [7.256, 0.661, 11.6], [5.593, 3.934, 8.177], [2.401, 5.958, 5.856], [9.656, 5.201, 7.685], [9.346, 6.672, 7.074], [7.363, 2.265, 11.857], [8.824, 0.057, 6.138], [2.634, 3.641, 10.976], [0.664, 7.79, 11.602], [0.87, 8.278, 10.056], [1.202, 10.078, 6.231], [2.55, 5.073, 8.312], [4.798, 6.534, 8.456], [10.171, 6.51, 11.585], [3.997, 4.418, 10.476], [6.364, 1.635, 6.167], [6.679, 4.36, 10.512], [6.475, 1.238, 7.749], [7.915, 3.336, 10.786], [3.366, 1.736, 6.521], [7.773, 1.135, 8.733], [0.888, 9.844, 7.822], [3.572, 7.22, 11.893], [8.456, 7.984, 7.399], [6.737, 3.186, 5.922], [4.445, 6.261, 12.797], [7.345, 0.234, 10.021], [1.851, 8.677, 5.638], [6.347, 0.155, 18.099], [4.56, 2.083, 23.164], [10.362, 7.218, 18.402], [9.765, 0.59, 18.193], [9.942, 5.676, 17.083], [2.809, 0.934, 23.588], [3.369, 2.129, 16.709], [10.178, 3.986, 15.949], [2.807, 10.0, 22.061], [6.312, 9.999, 22.059], [6.487, 10.286, 16.075], [4.559, 3.336, 21.582], [1.664, 2.069, 14.581], [6.312, 8.626, 23.529], [9.81, 8.625, 23.54], [8.07, 8.588, 21.578], [2.543, 7.352, 18.981], [2.807, 6.187, 23.59], [6.322, 4.128, 19.917], [4.56, 0.611, 21.773], [9.807, 4.745, 22.065], [8.059, 5.864, 21.77], [6.31, 0.934, 23.587], [1.134, 9.988, 17.918], [8.194, 9.441, 15.897], [4.559, 7.333, 23.161], [4.524, 3.192, 19.566], [1.051, 8.587, 21.578], [8.062, 3.338, 21.58], [10.099, 6.51, 15.111], [4.446, 4.009, 17.671], [6.116, 9.546, 19.791], [1.058, 0.614, 21.772], [2.806, 4.747, 22.068], [4.558, 5.861, 21.774], [0.983, 3.282, 19.477], [9.422, 0.448, 16.068], [6.311, 3.375, 23.535], [4.327, 9.726, 17.814], [8.062, 0.614, 21.769], [9.839, 4.545, 20.014], [9.85, 2.089, 19.59], [1.058, 3.336, 21.585], [2.805, 8.626, 23.529], [6.309, 6.186, 23.588], [8.062, 2.081, 23.163], [6.309, 4.748, 22.064], [8.21, 3.413, 19.439], [4.56, 8.586, 21.578], [2.798, 9.793, 19.925], [2.608, 5.038, 16.097], [0.943, 8.574, 19.371], [7.755, 1.684, 18.332], [9.951, 9.899, 19.904], [8.352, 4.792, 17.916], [8.061, 7.333, 23.16], [2.948, 4.611, 19.842], [9.805, 3.373, 23.539], [3.084, 5.633, 18.012], [2.841, 0.692, 18.194], [1.056, 7.334, 23.162], [4.997, 1.503, 18.732], [9.806, 6.182, 23.59], [9.81, 9.995, 22.063], [9.809, 0.93, 23.59], [1.057, 5.862, 21.774], [4.353, 8.477, 19.384], [2.684, 2.07, 19.649], [4.821, 6.74, 18.397], [1.46, 3.271, 16.122], [2.809, 3.376, 23.54], [1.058, 2.08, 23.167], [8.223, 9.596, 17.906], [6.552, 6.885, 17.356], [8.924, 7.142, 15.104], [8.236, 7.968, 14.25], [0.983, 2.006, 17.692], [8.338, 7.739, 19.492], [1.119, 4.723, 18.023], [7.76, 1.933, 15.406], [2.141, 6.136, 14.344], [4.464, 2.973, 16.651], [5.471, 2.913, 15.785], [8.399, 7.24, 16.443], [6.288, 7.129, 13.508], [6.902, 4.206, 16.55]]}, "structure_after_r2SCAN": {"cell_angstrom": [10.5, 10.5, 29.0], "elements": "O Si Si O O Si Si O O Si O O Si O O O O O Si O O O O O O O O O Si O O Si O O O Si Si O O O Si O O O Si O O Si O O Si Si Si O Si O O O O Si O O Si Si Si O Si Si O O O O Hf Hf O Hf Hf O O O Hf Hf O O O O O O O O O O Hf O O O Hf Hf Hf O O O O O O Hf O Hf O O O O O O O O O Hf Hf Hf O O O Hf O O O Hf O O Hf Hf Hf O O Hf O O Hf O O Hf O Hf O Ag B O O Ag O Ag Ag B O O Ag Ag", "tags": "10001011111010010011000010101010111011110000100001011100011010100010011012111211221212221212222112122111222112121122222121111112121121222211112211111111111111", "positions_angstrom": [[10.215, 0.057, 10.175], [2.773, 7.508, 6.291], [5.548, 6.995, 7.095], [3.584, 1.217, 8.036], [2.526, 2.108, 10.117], [3.217, 6.475, 8.802], [10.36, 5.009, 10.795], [2.758, 2.811, 12.522], [4.022, -0.148, 10.283], [4.42, 9.991, 11.827], [8.244, 2.537, 9.402], [2.497, 7.604, 7.891], [2.195, 1.36, 13.049], [8.548, 8.969, 6.133], [0.393, 4.509, 6.87], [-0.09, 8.962, 12.366], [6.854, 7.806, 7.607], [10.115, 5.268, 9.233], [3.825, 1.279, 9.594], [4.435, 8.396, 11.978], [9.142, 8.653, 8.704], [6.147, 5.694, 6.334], [2.276, 0.732, 5.904], [8.913, 0.657, 7.67], [1.309, 4.336, 10.999], [10.33, 0.14, 5.526], [0.768, 1.002, 12.329], [8.212, 4.478, 7.577], [10.16, -0.042, 11.81], [4.796, 1.503, 5.754], [9.172, 4.064, 11.362], [2.027, 4.667, 6.824], [3.151, 6.717, 10.38], [8.639, 0.2, 12.342], [5.168, 2.122, 9.978], [0.05, 9.358, 9.124], [5.314, 3.735, 9.77], [3.296, 0.209, 12.728], [5.924, -0.01, 12.198], [1.984, 7.501, 12.44], [6.69, 4.342, 7.034], [7.545, 0.778, 5.41], [4.416, 7.71, 6.139], [2.776, 3.269, 6.414], [7.264, 0.63, 11.585], [5.593, 3.934, 8.177], [2.401, 5.958, 5.856], [9.656, 5.201, 7.685], [9.346, 6.672, 7.074], [7.295, 2.235, 11.831], [8.824, 0.057, 6.138], [2.633, 3.438, 11.039], [0.653, 7.767, 11.583], [0.879, 8.285, 10.044], [1.202, 10.078, 6.231], [2.55, 5.073, 8.312], [4.798, 6.534, 8.456], [10.274, 6.414, 11.563], [3.952, 4.251, 10.49], [6.364, 1.635, 6.167], [6.626, 4.328, 10.519], [6.475, 1.238, 7.749], [7.876, 3.318, 10.788], [3.366, 1.736, 6.521], [7.773, 1.135, 8.733], [0.888, 9.844, 7.822], [3.463, 7.08, 11.944], [8.456, 7.984, 7.399], [6.737, 3.186, 5.922], [4.065, 5.953, 12.937], [7.377, 0.214, 10.006], [1.851, 8.677, 5.638], [6.072, -1.302, 18.225], [4.282, 0.549, 23.307], [10.112, 5.75, 18.491], [9.503, -0.889, 18.367], [9.689, 4.268, 17.153], [2.531, -0.599, 23.731], [3.049, 0.623, 16.825], [10.018, 2.582, 15.971], [2.529, 8.467, 22.203], [6.034, 8.465, 22.202], [6.223, 8.856, 16.229], [4.282, 1.802, 21.725], [1.885, 1.532, 14.567], [6.034, 7.092, 23.672], [9.532, 7.091, 23.683], [7.793, 7.054, 21.72], [2.288, 5.893, 19.223], [2.529, 4.653, 23.732], [6.051, 2.626, 20.033], [4.282, -0.922, 21.916], [9.529, 3.211, 22.208], [7.781, 4.33, 21.912], [6.033, -0.6, 23.73], [0.865, 8.519, 18.07], [7.913, 8.021, 16.052], [4.281, 5.8, 23.304], [4.24, 1.705, 19.696], [0.773, 7.054, 21.72], [7.784, 1.804, 21.723], [9.855, 5.082, 15.216], [4.041, 2.517, 17.802], [5.852, 8.088, 19.944], [0.781, -0.919, 21.914], [2.528, 3.213, 22.21], [4.28, 4.327, 21.917], [0.71, 1.797, 19.61], [9.228, -1.053, 16.236], [6.033, 1.842, 23.678], [4.055, 8.238, 17.962], [7.784, -0.919, 21.911], [9.562, 3.053, 20.133], [9.58, 0.594, 19.758], [0.78, 1.802, 21.728], [2.527, 7.093, 23.671], [6.031, 4.652, 23.73], [7.784, 0.548, 23.305], [6.031, 3.214, 22.207], [7.938, 1.928, 19.559], [4.282, 7.052, 21.72], [2.521, 8.319, 20.071], [2.329, 3.964, 16.297], [0.677, 7.102, 19.516], [7.497, 0.202, 18.475], [9.665, 8.382, 20.044], [8.156, 3.199, 17.92], [7.783, 5.8, 23.303], [2.651, 3.114, 20.014], [9.527, 1.84, 23.681], [2.843, 4.242, 18.235], [2.564, -0.785, 18.316], [0.778, 5.801, 23.304], [4.728, 0.046, 18.818], [9.528, 4.648, 23.732], [9.532, 8.462, 22.205], [9.531, -0.603, 23.732], [0.779, 4.328, 21.916], [4.1, 7.024, 19.552], [2.409, 0.581, 19.768], [4.592, 5.264, 18.625], [1.338, 2.037, 16.358], [2.531, 1.842, 23.683], [0.78, 0.547, 23.31], [7.961, 8.121, 18.046], [6.291, 5.285, 17.497], [8.705, 5.749, 15.209], [8.113, 6.658, 14.354], [0.687, 0.581, 17.804], [8.033, 6.259, 19.614], [0.869, 3.241, 18.136], [8.83, 0.995, 15.418], [3.222, 4.857, 14.495], [4.133, 1.503, 16.756], [5.085, 1.504, 15.855], [8.094, 5.788, 16.518], [6.078, 6.259, 13.657], [6.667, 2.486, 16.626]]}, "run_times": ["melt and quench of 2 cells with the learned potential PET-MAD, 64 runs (158 atoms): 3,214 to 6,331 s each on 4 vCPUs (AMD EPYC, Intel Xeon).", "r²SCAN relaxation, 126 runs (158 atoms): 135 to 856 s each on 16 vCPUs (AMD EPYC, Intel Xeon).", "HSE06 single point, 4 runs (158 atoms): 378 to 540 s each on 16 vCPUs (AMD EPYC)."]}